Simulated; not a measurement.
{"property": "binding of a point defect to a dislocation", "host": "InP", "host_structure": "zinc-blende", "dislocation": "90° Shockley partial", "burgers_vector": "1/6⟨112⟩, 2.41 Å long", "line": "⟨110⟩", "glide_plane": "{111}", "core": "P core", "form": "glide set, with the double-period reconstruction", "defect": "C in place of In", "series": ["Substitutes for In, and its vacancy, at the 90° Shockley partial (P core; double period) in InP, by defect", "C in place of In at the dislocations of InP, by dislocation"], "definition": "The defect's energy in the perfect crystal less that at its best place found at the core, each over the same cell without it, so that a positive value means attraction. The defect is defined by the atoms added and removed, and may take any shape. The main value has the Fermi level at the middle of each method's own gap, and on each side the charge that HSE06 makes stable there, among those found. The cores' own bands keep their filling. The guest has left its site and is bonded to In, as when it changes places with a neighbour, both at the core and in the perfect crystal. No start had the guest and that neighbour far apart, which may be lower still.", "cell": "A periodic cell of 576 atoms, 16.7 Å long along the line, has two straight dislocations of opposite sign, joined by a ribbon of intrinsic stacking fault. Each lies 20 Å from the nearest other, and the cell was strained to cancel its mean stress, except along the line. The two cores are chemically unlike, and can carry opposite charges, which shifts each one's electrostatic potential. One dislocation takes the defect.", "method": "Plane-wave PAW DFT in our DFT code, at 0 K, with no vibrations or spin–orbit coupling. Every run has a cutoff of 330 eV (the middle of its fade, and below the program's default for many elements) and Gaussian smearing of 0.01 eV. r²SCAN relaxed the structures, at its own lattice. The values in HSE06 and a dielectric-dependent r²SCAN hybrid (10.3% exact exchange, which is 1/ε∞ in r²SCAN) are single points on those. Each supercell's energy follows our DFT code's search for lower electronic states, magnetic ones included. The reference is a perfect supercell of 576 atoms with the same length along the line. Forces are under 0.02 eV/Å, at the k-point (¼, ¼, ¼). Charged cells have Kumagai and Oba's correction, with r²SCAN's static permittivity (a mean of 12.7), and the two cells are aligned by the potential at the atoms farthest from the cores. A charge counts only where our own test finds its carriers bound to the defect, and not spread through the cell or along a core. A carrier that only a hybrid's own relaxation would trap is missed.", "search": "At the core the learned potential PET-MAD made 65 relaxations, from unlike sites and from random leaps. At each charge of the main search another learned potential relaxed 45 starts. DFT relaxed 43 structures: the lowest of those and some sites picked for their strain or bonding, and at other charges its own lowest and some with a bond opened, and some in which the guest had changed places with a neighbour, on selected bonds only. The perfect crystal was searched likewise, with 15 in DFT, some from such a change of places.", "known_errors": "This kind of calculation missed its small check against measurements. In Si, r²SCAN binds neutral O 44% and neutral B 90% more strongly than measured, and neutral Au 53% more weakly, though measurements average over sites. A weaker check of sites, mostly against images of nitride alloys, passed with 9 of 10: in eight cases in GaN, AlN and diamond (four from one experiment) r²SCAN puts the solute on the observed side of the core, as its size alone would, and in GaN it picks the dislocation that gathers more Al, but not the one that gathers more Mg. Binding energies in other hosts, and the charge levels, are unchecked. In 15 repeats, a cell with 1.8 times the atoms changed r²SCAN's binding by 0.025 eV (3%) on average, and by up to 0.08 eV (20%) for a charged dopant in GaAs. In 5, a longer line changed it by 0.016 eV (1%) on average. In 29 random cases, two searches from different seeds, one twice as wide and neither with exchanges of atoms, gave main values within 0.05 eV in 25. For a vacancy and an interstitial in SiC they differed by 0.6 and 0.7 eV (19 and 66%). In 6 cases the energy at some charge differed by over 0.1 eV, so the other charges and the levels are less sure. On 67 bindings in 14 semiconductors, r²SCAN in VASP differed by 0.024 eV (2%) on average, and at most by 0.18 eV (43%), for Cu in InP. That leaves out five in which VASP ended in another spin state, and those in which it gave no value. In 58 tests of r²SCAN, PBEsol and RPBE on small cells, these settings gave forces within 0.5% of those at 600 eV with the default cores.", "doubts": ["A charged defect's binding here includes the electrostatic potential of a charged line, which depends on the distance to the other core, and in a real crystal on its screening."], "charge": {"at_the_core": 1, "in_the_perfect_crystal": 1}, "binding_energy_eV": {"r²SCAN": 0.95, "HSE06": 1.01, "dielectric-dependent r²SCAN hybrid": 1.0}, "agreement": "All find attraction. They span 0.06 eV, or 6% of their mean size.", "by_charge": {"+1": {"r²SCAN at the core": "1 P + 3 In at 1.77–2.33 Å, 0.0 μB", "r²SCAN in the perfect crystal": "1 P + 3 In at 1.79–2.36 Å, 0.0 μB", "binding_eV": {"r²SCAN": 0.95, "HSE06": 1.01}}, "0": {"r²SCAN at the core": "1 P + 3 In at 1.77–2.31 Å, 1.0 μB", "r²SCAN in the perfect crystal": "3 P at 1.86 Å, 1.0 μB", "binding_eV": {"r²SCAN": 1.28}}, "−1": {"r²SCAN at the core": "1 P + 3 In at 1.79–2.29 Å, 0.0 μB", "r²SCAN in the perfect crystal": "3 P at 1.83 Å, 0.0 μB", "binding_eV": {"r²SCAN": 1.9, "HSE06": 1.96}}, "−2": {"r²SCAN at the core": "1 P + 3 In at 1.79–2.29 Å, 1.0 μB, but not stable while the clean core is neutral, so the core itself may hold these carriers", "r²SCAN in the perfect crystal": "leaves electrons in a band"}, "−3": {"r²SCAN at the core": "3 P at 1.76–1.80 Å, 0.0 μB, but not stable while the clean core is neutral, so the core itself may hold these carriers", "r²SCAN in the perfect crystal": "leaves electrons in a band"}}, "charge_levels": {"about": "Transitions between the charges that count, in eV above the perfect crystal's valence edge, so with no shallow, hydrogen-like ones. HSE06 has only the charges that r²SCAN makes stable, or nearly so, in or near its gap, at the core or in the crystal. The core's are given only within the window in which the clean core stays neutral, as judged by the clean array's bands and by opening a bond to trap two carriers. Here it's narrowed by a deeper trap, which separate runs found by relaxing a guest's charged form without the guest.", "r²SCAN": {"crystal's_gap": 1.03, "in_the_perfect_crystal": {"+1/0": 0.95}, "window": [0.49, 0.97], "at_the_core": "none found", "binding_eV_with_the_Fermi_level_at_the_window's_ends": [0.95, 1.84]}, "HSE06": {"crystal's_gap": 1.36, "in_the_perfect_crystal": {"+1/0": 1.19, "0/−1": 1.28}, "window": [0.55, 1.23], "at_the_core": {"+1/−1": 0.77}, "binding_eV_with_the_Fermi_level_at_the_window's_ends": [1.01, 1.9]}}, "by_place": {"about": "r²SCAN's binding at each unlike place that it relaxed, with the charge +1 there and in the perfect crystal. It leaves out 7 where the defect didn't hold that charge or the other dislocation changed, which may be lower. In the crystal the guest has changed places with a neighbour, so a place where it has kept its site is omitted, unless that is the best. Where the guest has left its site, x and y are its own, and the volume is that site's.", "columns": ["x from the core's middle (Å)", "y", "the clean site's volume (% over the crystal's)", "nearest atoms", "binding (eV)"], "rows": [[-2.3, -3.9, -3.4, "1 P + 3 In at 1.77–2.33 Å", 0.95], [-2.5, -3.4, -3.3, "1 P + 3 In at 1.75–2.35 Å", 0.88], [-2.0, -3.5, -0.1, "1 P + 3 In at 1.74–2.32 Å", 0.72], [1.2, -3.9, -2.5, "1 P + 3 In at 1.78–2.35 Å", 0.66], [-2.5, -3.4, -2.3, "1 P + 3 In at 1.76–2.33 Å", 0.54]]}, "structures_in_r²SCAN": {"about": "Of the main states. Atoms are given in Å from the guest, with z along the line, and at the core y normal to {111}. The crystal's nearest neighbours are 2.56 Å apart. A Löwdin charge depends on its basis, and suits only a comparison of the two places.", "clean_core": {"period_ang": 8.35, "in_8.35_ang_of_line": {"rings_of_3_4_5_or_7_atoms": {"5": 4, "7": 8}, "atoms_without_their_four_usual_neighbours": {"P bonded to 3 In and 1 P": 4}}, "shortest_and_longest_bonds_ang": {"In–P": [2.49, 2.71], "P–P": [2.24, 2.24]}, "least_and_greatest_bond_angle_deg": [92, 133]}, "at_the_core": {"ang_from_the_core's_middle": 4.5, "side": "the extra half-plane's (compressed)", "clean_site's_Voronoi_volume_percent_over_the_crystal's": -3.4, "clean_site's_neighbours": {"P": 4}, "electron's_potential_energy_at_the_clean_site_over_the_far_atoms'_eV": -0.03, "nearest_atoms": "1 P + 3 In at 1.77–2.33 Å", "ang_off_its_site": 2.2, "host_atoms_that_moved_over_0.3_bonds": 1, "Lowdin_charge_e": -0.84, "moment_added_to_the_cell_muB": 0.0, "charge_correction_eV": 0.06, "shape": "The guest has left its site and is bonded to In, as when it changes places with a neighbour. The clean site is the one that it has left.", "atoms": ["C 0.00 0.00 0.00", "P -0.01 -1.77 -0.01", "In 2.03 1.02 0.24", "In -1.00 1.01 1.80", "In -0.90 1.08 -1.85", "P 1.00 -2.74 1.80", "P -2.08 -2.73 -0.04", "P 0.99 -2.75 -1.82", "P 3.44 0.42 -1.81", "P -0.54 3.57 1.67", "P 1.54 3.58 0.87", "P -3.38 0.55 -2.10", "P -3.45 0.50 2.01", "P 0.09 0.55 4.09", "P 3.47 0.43 2.23", "P 0.09 0.55 -4.14", "P -0.60 3.70 -2.16", "In 3.49 -2.09 -1.95", "In -3.51 -2.02 2.04", "In -3.49 -1.98 -2.12", "In -0.01 -1.98 4.12", "In 3.52 -2.09 2.09", "In -0.01 -1.99 -4.15"]}, "in_the_perfect_crystal": {"nearest_atoms": "1 P + 3 In at 1.79–2.36 Å", "ang_off_its_site": 2.15, "host_atoms_that_moved_over_0.3_bonds": 1, "Lowdin_charge_e": -0.81, "moment_added_to_the_cell_muB": 0.0, "charge_correction_eV": 0.06, "shape": "The guest has left its site and is bonded to In, as when it changes places with a neighbour.", "atoms": ["C 0.00 0.00 0.00", "P 0.00 -1.79 0.00", "In 2.13 1.02 0.00", "In -1.06 1.02 1.85", "In -1.06 1.02 -1.85", "P -2.08 -2.80 0.00", "P 1.04 -2.79 1.81", "P 1.04 -2.79 -1.81", "P -3.56 0.43 2.06", "P -3.56 0.43 -2.06", "P 3.56 0.43 -2.06", "P 3.56 0.43 2.06", "P 0.00 0.43 4.12", "P 0.00 0.43 -4.12", "P -1.16 3.64 2.02", "P -1.16 3.64 -2.02", "P 2.34 3.64 0.00"]}}, "run_times": ["r²SCAN relaxation of the host alone in the dipole's cell, with a search for lower electronic states, in our DFT code (576 atoms): 53 s on one H100.", "a search of a defect's sites and shapes, with the learned potential PET-MAD, 2 runs (576 atoms): 377 to 440 s each on 16 vCPUs (AMD EPYC).", "r²SCAN relaxation of the defect in the dipole's cell, with a search for lower electronic states, in our DFT code, 43 runs (576 atoms): 50 to 557 s each on one H100.", "relaxations with a learned potential, and not DFT, 10 runs (576 atoms): 3 to 12 s each on one shared H100.", "r²SCAN relaxation of the host after the guest has left, in the dipole's cell, with a search for lower electronic states, in our DFT code, 5 runs (576 atoms): 55 to 102 s each on one H100.", "HSE06 single point of the defect in the dipole's cell, with a search for lower electronic states, in our DFT code, 4 runs (576 atoms): 123 to 133 s each on one H100.", "HSE06 single point of the host alone in the dipole's cell, with a search for lower electronic states, in our DFT code (576 atoms): 114 s on one H100.", "r²SCAN relaxation of carriers that the clean core traps, in the dipole's cell, with a search for lower electronic states, in our DFT code (576 atoms): 789 s on one H100.", "r²SCAN relaxation of carriers that the clean core traps, in the dipole's cell, with a search for lower electronic states, in our DFT code (576 atoms): 63 s on one H200.", "HSE06 single point of carriers that the clean core traps, in the dipole's cell, with a search for lower electronic states, in our DFT code (576 atoms): 121 s on one H100.", "dielectric-dependent r²SCAN hybrid single point of the defect in the dipole's cell, with a search for lower electronic states, in our DFT code (576 atoms): 155 s on one H100.", "dielectric-dependent r²SCAN hybrid single point of the host alone in the dipole's cell, with a search for lower electronic states, in our DFT code (576 atoms): 139 s on one H200.", "r²SCAN relaxation of the host alone in the perfect supercell, with a search for lower electronic states, in our DFT code (576 atoms): 46 s on one H100.", "r²SCAN relaxation of the defect in the perfect supercell, with a search for lower electronic states, in our DFT code, 9 runs (576 atoms): 52 to 161 s each on one H200.", "r²SCAN relaxation of the defect in the perfect supercell, with a search for lower electronic states, in our DFT code, 6 runs (576 atoms): 52 to 140 s each on one H100.", "HSE06 single point of the defect in the perfect supercell, with a search for lower electronic states, in our DFT code (576 atoms): 132 s on one H100.", "HSE06 single point of the host alone in the perfect supercell, with a search for lower electronic states, in our DFT code (576 atoms): 111 s on one H200.", "HSE06 single point of the defect in the perfect supercell, with a search for lower electronic states, in our DFT code, 2 runs (576 atoms): 122 s each on one H200.", "dielectric-dependent r²SCAN hybrid single point of the defect in the perfect supercell, with a search for lower electronic states, in our DFT code (576 atoms): 165 s on one H100.", "dielectric-dependent r²SCAN hybrid single point of the host alone in the perfect supercell, with a search for lower electronic states, in our DFT code (576 atoms): 148 s on one H200."]}